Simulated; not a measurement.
{"title": "SiCl₂(g) + H* → SiHCl₂*, at a surface Si atom on H-covered 3C-SiC(001)-2×1", "sort": "insertion in a surface bond", "process": "epitaxy on 3C-SiC from the vapour, or its doping, pretreatment or contamination", "equation": "SiCl₂(g) + H* → SiHCl₂*", "surface": "H-covered 3C-SiC(001)-2×1: rows of dimers, eight to a cell, on the face that ends in Si. Each dangling bond bears H. The site is a surface Si atom. In the equation, * marks a group on the surface.", "molecules": ["dichlorosilylene"], "series": [{"series": "insertion in a surface bond, as the crystal changes (reaction: SiCl₂(g) + H* → SiHCl₂*; face: (001)-2×1; cover of the other sites: H)", "what_changes": "the crystal", "here": "3C-SiC, at a surface Si atom"}, {"series": "insertion in a surface bond, as the reaction changes (crystal: 3C-SiC; face: (001)-2×1; cover of the other sites: H; at a surface Si atom)", "what_changes": "the reaction", "here": "SiCl₂(g) + H* → SiHCl₂*"}], "method": {"slab": "The slab has 7 atomic layers, and was built at the bulk's r²SCAN+rVV10 lattice constants. Its lowest two layers are held, as is the underside's ending of H on dimers. The top's reconstruction and cover were chosen, and weren't tested against others. For this record DFT relaxed all but the 48 held atoms of the slab's 144 (Si₆₄C₄₈H₃₂), in a periodic cell of 12.31 by 12.31 Å at 90° (1.52 nm²) that is 25 Å high.", "dft": "Plane-wave PAW DFT in our DFT code, with a cutoff of 510 eV (around which the plane waves fade out), a 2×2 mesh of k-points shifted from Γ by 0.5 and 0.5 of a step, Gaussian smearing of 0.02 eV and a dipole correction. Each gas is one molecule in a box, at the same cutoff. Structures were converged on r²SCAN+rVV10's own forces, to 0.03 eV/Å unless a doubt says otherwise, by our optimiser, in which a learned potential only chooses the next point. Each energy is then a single point with a search for lower electronic states, magnetic ones included. The values in HSE06-D3(BJ), rev-vdW-DF2, RPBE and ωB97M-V are such single points on r²SCAN+rVV10's structures, and not those methods' own minima or saddles. RPBE has no dispersion term, so can put a state that dispersion binds, as it does a large adsorbed molecule, far too high.", "search": "Paths were searched with the potential PET-MAD (PET-MAD-S 1.6, learned from r²SCAN without spin), with D3(BJ) added. From 1 choice of reacting atoms it relaxed 104 poses with the bonds half made, tried to climb from 11 of them to saddles, and drove the bonds from 10 other starts, and found 12 paths, repeats included. 3 of the lowest paths were then tried in DFT. The record gives one that runs downhill from the gas if there is one, and otherwise the lowest, preferring those without side reactions. Each saddle has a negative curvature in DFT, and was followed down on both sides. A lower path, or another reaction altogether, may exist. Any barrier between the gas and the path's start wasn't searched for in DFT.", "zero_point_terms": "They are harmonic, from the vibrations of 11 atoms at and around the reacting bonds, with all the others held. Each is for r²SCAN+rVV10's own states, and needn't suit a method whose value is between others.", "warnings": "The optimiser's points go through the program's interface for dynamics, which can warn of a trajectory's energy whenever the search jumps to an unrelated structure. A real change of electronic state at a given structure shows against its single point, and is then listed as a doubt."}, "known_errors": ["This sort of step hasn't been checked against measurements. Where 17 of our saddles' energies from the gas were set against experiments, mostly for small molecules on silicon and metals, r²SCAN+rVV10 was off by 0.38 eV on average (70% of their mean size), and too low in 16. On the same structures the error was 0.30 eV (55%) in rev-vdW-DF2, 0.28 eV (51%) in RPBE.", "In 94 random steps of this kind, a second search with two to four times the tries found a path more than 0.1 eV lower, or one with no barrier, in 6, where barriers averaged 1.0 eV. Six slower ones hadn't ended, and neither search can find a mechanism that wasn't among its routes.", "On our structures, mostly of non-metals, VASP's single points repeated 133 of r²SCAN+rVV10's barriers to 0.008 eV on average (1% of their mean size), and 159 reaction energies to 0.012 eV (1%). A finer k-mesh moved such values by under 0.01 eV on average (under 1%), and by 0.17 eV at most.", "Energies are electronic ones, extrapolated to no smearing, with no zero-point, thermal or entropy terms and no spin–orbit coupling. They hold for this slab and coverage, and the slab's size wasn't varied for this case."], "reacting_bonds": {"site_and_mechanism": "the Si atom enters the Si–H bond", "bonds_to_form": ["Si145–Si11", "Si145–H143"], "bonds_to_break": ["Si11–H143"]}, "outcome": "One saddle was found on the path.", "values": [{"quantity": "barrier", "definition": "The energy of the saddle less that of the path's start.", "eV": {"r²SCAN+rVV10": 0.53, "HSE06-D3(BJ)": 0.6, "rev-vdW-DF2": 0.66, "RPBE": 0.68, "ωB97M-V": 0.83}, "agreement": "The slab's 4 methods with dispersion span 0.30 eV, or 57% of r²SCAN+rVV10's value.", "zero_point_term_to_add_eV": {"r²SCAN+rVV10": -0.02}}, {"quantity": "saddle's energy from the gas", "definition": "The energy of the saddle less that of the reactants apart. It's negative where the saddle lies below the gas's level.", "eV": {"r²SCAN+rVV10": 0.08, "HSE06-D3(BJ)": -0.06, "rev-vdW-DF2": 0.27, "RPBE": 0.88, "ωB97M-V": 0.39}, "agreement": "The slab's 4 methods with dispersion disagree on the sign, and span 0.45 eV. RPBE, without dispersion, has the same sign as r²SCAN+rVV10.", "zero_point_term_to_add_eV": {"r²SCAN+rVV10": -0.01}}, {"quantity": "reverse barrier", "definition": "The energy of the saddle less that of the path's end.", "eV": {"r²SCAN+rVV10": 1.81, "HSE06-D3(BJ)": 1.85, "rev-vdW-DF2": 1.7, "RPBE": 1.65, "ωB97M-V": 1.92}, "agreement": "The slab's 4 methods with dispersion span 0.22 eV, or 12% of r²SCAN+rVV10's value.", "zero_point_term_to_add_eV": {"r²SCAN+rVV10": -0.07}}, {"quantity": "largest rise", "definition": "Each method's own largest rise from one state to a later one, between the reactants and the products, among the states that it calculated. In r²SCAN+rVV10 it's from the path's start to the saddle.", "eV": {"r²SCAN+rVV10": 0.53, "HSE06-D3(BJ)": 0.6, "rev-vdW-DF2": 0.66, "RPBE": 0.88, "ωB97M-V": 0.83}, "agreement": "The slab's 4 methods with dispersion span 0.30 eV, or 57% of r²SCAN+rVV10's value.", "zero_point_term_to_add_eV": {"r²SCAN+rVV10": -0.02}}, {"quantity": "adsorption energy", "definition": "The energy of the path's start less that of the reactants apart. It's negative where the gas binds, before it reacts. Only places near the reacting sites were searched.", "eV": {"r²SCAN+rVV10": -0.45, "HSE06-D3(BJ)": -0.67, "rev-vdW-DF2": -0.39, "RPBE": 0.2, "ωB97M-V": -0.43}, "agreement": "The slab's 4 methods with dispersion agree on the sign, and span 0.28 eV, or 62% of r²SCAN+rVV10's value. RPBE, without dispersion, has the opposite sign to r²SCAN+rVV10.", "zero_point_term_to_add_eV": {"r²SCAN+rVV10": 0.01}}, {"quantity": "reaction energy", "definition": "The energy of the path's end less that of the reactants apart. It's negative where the step releases energy. The product is the minimum in which this path ends, and may not be the lowest.", "eV": {"r²SCAN+rVV10": -1.73, "HSE06-D3(BJ)": -1.91, "rev-vdW-DF2": -1.43, "RPBE": -0.77, "ωB97M-V": -1.53}, "agreement": "The slab's 4 methods with dispersion agree on the sign, and span 0.48 eV, or 28% of r²SCAN+rVV10's value. RPBE, without dispersion, has the same sign as r²SCAN+rVV10.", "zero_point_term_to_add_eV": {"r²SCAN+rVV10": 0.06}}], "rate_constants": {"about": "log₁₀ of rates in s⁻¹ over one saddle at one site, by harmonic transition-state theory. Each takes its method's energies, and r²SCAN+rVV10's quantum vibrations of the atoms that the zero-point terms cover, with those under 50 cm⁻¹ raised to that. The spread is that of the methods with dispersion. It isn't the whole error, since tunnelling, other paths, anharmonic motion and the other atoms' entropy are left out. None is given where a barrier is too low for the theory, or from a molecule that the method binds by under 3kT. They haven't been checked against measurements, and aren't rates of growth or etching.", "tables": [{"of": "From the gas over the saddle. It's for a free site and an ideal gas at 1 Torr, and holds while adsorbed molecules mostly desorb again. None is given where they would mostly fill the site.", "rates": [{"celsius": 1100, "log10_per_second": {"r²SCAN+rVV10": 1.0, "HSE06-D3(BJ)": 1.6, "rev-vdW-DF2": 0.3, "RPBE": -1.9, "ωB97M-V": -0.1}, "spread_in_decades": 1.7}, {"celsius": 1350, "log10_per_second": {"r²SCAN+rVV10": 1.2, "HSE06-D3(BJ)": 1.7, "rev-vdW-DF2": 0.6, "RPBE": -1.3, "ωB97M-V": 0.2}, "spread_in_decades": 1.5}, {"celsius": 1600, "log10_per_second": {"r²SCAN+rVV10": 1.4, "HSE06-D3(BJ)": 1.7, "rev-vdW-DF2": 0.8, "RPBE": -0.8, "ωB97M-V": 0.5}, "spread_in_decades": 1.2}]}, {"of": "From the path's start over the saddle. The molecule can desorb instead, so this doesn't rank gases by how readily they react.", "rates": [{"celsius": 1100, "log10_per_second": {"r²SCAN+rVV10": 10.1, "HSE06-D3(BJ)": 9.9, "rev-vdW-DF2": 9.6, "RPBE": null, "ωB97M-V": 9.0}, "spread_in_decades": 1.1}, {"celsius": 1350, "log10_per_second": {"r²SCAN+rVV10": 10.4, "HSE06-D3(BJ)": 10.2, "rev-vdW-DF2": null, "RPBE": null, "ωB97M-V": 9.5}}, {"celsius": 1600, "log10_per_second": {"r²SCAN+rVV10": null, "HSE06-D3(BJ)": 10.4, "rev-vdW-DF2": null, "RPBE": null, "ωB97M-V": null}}]}, {"of": "Backwards from the path's end over the saddle.", "rates": [{"celsius": 1100, "log10_per_second": {"r²SCAN+rVV10": 6.7, "HSE06-D3(BJ)": 6.6, "rev-vdW-DF2": 7.1, "RPBE": 7.3, "ωB97M-V": 6.3}, "spread_in_decades": 0.8}, {"celsius": 1350, "log10_per_second": {"r²SCAN+rVV10": 7.7, "HSE06-D3(BJ)": 7.6, "rev-vdW-DF2": 8.1, "RPBE": 8.2, "ωB97M-V": 7.4}, "spread_in_decades": 0.7}, {"celsius": 1600, "log10_per_second": {"r²SCAN+rVV10": 8.5, "HSE06-D3(BJ)": 8.4, "rev-vdW-DF2": 8.8, "RPBE": 8.9, "ωB97M-V": 8.2}, "spread_in_decades": 0.6}]}]}, "states": {"about": "All of these are r²SCAN+rVV10's, unless a key names another method. An atom's number is its place in the cell, and a bonded neighbour is any atom within about 1.3 times the sum of the covalent radii, which at a saddle can be a mere contact. Energies count from the surface before the step, with any arriving gas far away. An imaginary wavenumber is from DFT's curvature along a direction that the optimiser's model gave, so its size is a lower limit. Stiff vibrations are the harmonic ones above 1300 cm⁻¹, of the atoms around the reacting bonds alone. Bader's charges are left out where their basins were doubtful, and on a slab with covalent bonds between like atoms, where their signs can mislead. Löwdin's are on another scale, and are too positive by the electrons that their orbitals miss, as their mean shows. A slab's gap and edges are those of the whole thin slab at its k-points, surface states and underside included, so they aren't the material's own. Those points omit Γ, so they can overstate even the slab's gap, and serve only to compare states. Where a molecule has no bound empty level, its LUMO is a state of its box. The dipole is the whole cell's, and is positive where its positive end is on top.", "in_order": [{"state": "the surface before the step", "is": "a minimum", "lengths_Å": {"Si11–H143": 1.49}, "stiff_vibrations_per_cm": [2198, 2203], "bonded_neighbours_Å": {"Si11": "H143 1.49, C23 1.89, C27 1.89, Si12 2.38", "H143": "Si11 1.49"}, "loewdin_charges_e": {"Si11": 0.65, "H143": -0.08, "mean of all atoms": 0.04}, "gap_eV": {"r²SCAN+rVV10": 2.49, "HSE06-D3(BJ)": 3.03}, "band_edges_from_the_vacuum_eV": {"r²SCAN+rVV10": {"highest_filled": -5.5, "lowest_empty": -3.01}, "HSE06-D3(BJ)": {"highest_filled": -5.82, "lowest_empty": -2.79}}, "dipole_e_Å": 0.13}, {"state": "the arriving gas", "is": "a molecule of SiCl₂", "bonded_neighbours_Å": {"Si145": "Cl146 2.08, Cl147 2.08"}, "loewdin_charges_e": {"Si145": 0.6, "mean of all atoms": 0.06}, "homo_lumo_gap_eV": {"r²SCAN+rVV10": 3.3, "HSE06-D3(BJ)": 4.12}}, {"state": "the path's start", "is": "a minimum", "energy_eV": -0.45, "lengths_Å": {"Si145–Si11": 3.04, "Si145–H143": 2.07, "Si11–H143": 1.52}, "stiff_vibrations_per_cm": [1983, 2218], "bonded_neighbours_Å": {"Si11": "H143 1.52, C27 1.87, C23 1.87, Si12 2.38", "H143": "Si11 1.52", "Si145": "Cl147 2.10, Cl146 2.11"}, "loewdin_charges_e": {"Si11": 0.69, "H143": -0.07, "Si145": 0.53, "mean of all atoms": 0.04}, "gap_eV": {"r²SCAN+rVV10": 2.48, "HSE06-D3(BJ)": 3.03}, "dipole_e_Å": -0.19}, {"state": "the saddle", "is": "a saddle", "energy_eV": 0.08, "lengths_Å": {"Si145–Si11": 2.36, "Si145–H143": 1.64, "Si11–H143": 1.86}, "angles_deg": {"H143–Si11–Si145": 44, "Si11–H143–Si145": 84}, "imaginary_wavenumber_per_cm": 323, "stiff_vibrations_per_cm": [1601, 2237], "bonded_neighbours_Å": {"Si11": "H143 1.86, C27 1.88, C23 1.90, Si145 2.36, Si12 2.37", "H143": "Si145 1.64, Si11 1.86", "Si145": "H143 1.64, Cl147 2.07, Cl146 2.08, Si11 2.36"}, "loewdin_charges_e": {"Si11": 0.66, "H143": -0.05, "Si145": 0.54, "mean of all atoms": 0.04}, "gap_eV": {"r²SCAN+rVV10": 2.31, "HSE06-D3(BJ)": 2.84}, "dipole_e_Å": -0.18}, {"state": "the path's end", "is": "a minimum", "energy_eV": -1.73, "lengths_Å": {"Si145–Si11": 2.38, "Si145–H143": 1.47, "Si11–H143": 3.34}, "stiff_vibrations_per_cm": [2224, 2248], "bonded_neighbours_Å": {"Si11": "C23 1.90, C27 1.90, Si145 2.38, Si12 2.39", "H143": "Si145 1.47", "Si145": "H143 1.47, Cl147 2.05, Cl146 2.07, Si11 2.38"}, "loewdin_charges_e": {"Si11": 0.49, "H143": -0.08, "Si145": 0.76, "mean of all atoms": 0.04}, "gap_eV": {"r²SCAN+rVV10": 2.49, "HSE06-D3(BJ)": 3.03}, "dipole_e_Å": -0.1}]}, "structures": {"about": "Positions in Å of the reacting groups and the atoms that hold them, with the vacuum along +z. The slab is periodic in its plane, so two bonded atoms may be printed a cell apart. The minima and saddles are r²SCAN+rVV10's.", "the path's start": "Si11 6.52 6.15 13.75; Si12 8.90 6.15 13.79; C23 6.17 4.60 12.76; C27 6.17 7.71 12.76; H143 5.77 6.16 15.07; Si145 6.84 6.90 16.68; Cl146 7.35 4.92 17.21; Cl147 4.96 7.10 17.59", "the saddle": "Si11 6.56 6.17 13.80; Si12 8.93 6.14 13.78; C23 6.17 4.63 12.78; C27 6.16 7.70 12.78; H143 5.75 5.34 15.25; Si145 6.37 6.60 16.11; Cl146 7.63 5.41 17.25; Cl147 4.72 7.00 17.31", "the path's end": "Si11 6.51 6.14 13.83; Si12 8.90 6.16 13.79; C23 6.18 4.60 12.77; C27 6.16 7.70 12.79; H143 4.71 4.86 16.33; Si145 5.82 5.80 16.08; Cl146 7.46 4.94 16.99; Cl147 5.38 7.51 17.13"}, "run_times": ["relaxations with the learned potential PET-MAD and D3(BJ) (144 atoms): 103 s on 8 vCPUs (AMD EPYC).", "search for the step's paths with the learned potential PET-MAD and D3(BJ) (147 atoms): 1,732 s on 16 vCPUs (Intel Xeon).", "r²SCAN+rVV10 relaxation in our DFT code, with the learned potential PET-MAD choosing the steps, 4 runs (144 to 147 atoms): 52 to 288 s each on 16 vCPUs (AMD EPYC, Intel Xeon).", "r²SCAN+rVV10 single point in our DFT code, with a search for lower electronic states, 7 runs (144 to 147 atoms): 103 to 332 s each on 16 vCPUs (AMD EPYC, Intel Xeon, Intel Xeon 6975P-C).", "r²SCAN+rVV10 relaxation of a molecule in our DFT code, with the learned potential PET-MAD choosing the steps (3 atoms): 15 s on 8 vCPUs (AMD EPYC).", "r²SCAN+rVV10 single point of a molecule in our DFT code, with a search for lower electronic states (3 atoms): 24 s on 8 vCPUs (AMD EPYC).", "r²SCAN+rVV10 search for saddles and their ends in our DFT code, with the learned potential PET-MAD choosing the steps (147 atoms): 1,454 s on 16 vCPUs (Intel Xeon).", "rev-vdW-DF2 single point of a molecule in our DFT code, with a search for lower electronic states (3 atoms): 11 s on 8 vCPUs (AMD EPYC).", "RPBE single point of a molecule in our DFT code, with a search for lower electronic states (3 atoms): 6 s on 8 vCPUs (AMD EPYC).", "HSE06-D3(BJ) single point of a molecule in our DFT code, with a search for lower electronic states (3 atoms): 16 s on 8 vCPUs (AMD EPYC).", "ωB97M-V single point of a molecule in our DFT code, with a search for lower electronic states (3 atoms): 31 s on 8 vCPUs (AMD EPYC).", "rev-vdW-DF2 single point in our DFT code, with a search for lower electronic states (144 atoms): 55 s on 16 vCPUs (AMD EPYC).", "RPBE single point in our DFT code, with a search for lower electronic states (144 atoms): 46 s on 16 vCPUs (AMD EPYC).", "HSE06-D3(BJ) single point in our DFT code, with a search for lower electronic states (144 atoms): 21 s on one H200.", "ωB97M-V single point in our DFT code, with a search for lower electronic states (144 atoms): 75 s on one H200.", "rev-vdW-DF2 single points on 3 structures in our DFT code, with a search for lower electronic states (147 atoms): 788 s on 16 vCPUs (Intel Xeon).", "RPBE single points on 3 structures in our DFT code, with a search for lower electronic states (147 atoms): 646 s on 16 vCPUs (Intel Xeon).", "HSE06-D3(BJ) single points on 3 structures in our DFT code, with a search for lower electronic states (147 atoms): 71 s on one H100.", "ωB97M-V single points on 3 structures in our DFT code, with a search for lower electronic states (147 atoms): 215 s on one H100.", "r²SCAN+rVV10 force constants by finite differences in our DFT code, 4 runs (144 to 147 atoms): 442 to 1,429 s each on 16 vCPUs (AMD EPYC, Intel Xeon).", "r²SCAN+rVV10 force constants by finite differences in our DFT code (3 atoms): 42 s on 8 vCPUs (AMD EPYC)."]}